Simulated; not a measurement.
{"formula": "Ca2HfZrO6", "space_group": "P2_1/c", "property": "point defect", "of": {"defect": "N on O's site", "site": ["O", "4e", 0.1407, 0.2016, 0.4436]}, "method": {"name": "HSE06 supercell at one k-point, with the atoms held where r²SCAN left them after a search in PBEsol, and corrected for its size", "program": "VASP 6.6.1, with our DFT code for the band gap and the permittivities, and pydefect 0.10.1 for the correction"}, "notes": ["The remaining notes are on the crystal's structure and ground state.", "The gap in r²SCAN is typically 20 to 30% too narrow, by our tests."], "caution": "Some of these results are doubtful; see the notes after them.", "values": {"host_band_gap_eV": 5.86, "stable_charges": [3, 2, 0, -1], "further_charges_may_be_stable": true, "transition_levels": [{"charges": "+3/+2", "above_valence_band_eV": 1.3, "below_conduction_band_eV": 4.55}, {"charges": "+2/0", "above_valence_band_eV": 2.0, "below_conduction_band_eV": 3.85}, {"charges": "0/-1", "above_valence_band_eV": 2.25, "below_conduction_band_eV": 3.61}]}, "structure": {"cell": {"a": 5.567, "b": 5.753, "c": 9.737, "beta": 124.85}, "sites": [["Ca", "4e", 0.2367, 0.051, 0.7501], ["Hf", "2a", 0, 0, 0], ["Zr", "2d", 0.5, 0, 0.5], ["O", "4e", 0.1407, 0.2016, 0.4436], ["O", "4e", 0.2449, 0.6998, 0.444], ["O", "4e", 0.3549, 0.0401, 0.2489]], "relaxed_in": "r²SCAN", "starting_structure": "a calculated one from the Alexandria database"}, "ground_state": {"method": "r²SCAN", "program": "our DFT code", "energy_above_hull_meV_per_atom": 0, "magnetic_order": "none"}, "notes_on_the_results": {"notes": ["Charges from +3 to −1 were calculated, in a supercell of 80 atoms whose images lie 11.1 Å apart. There, at one mean-value k-point, away from Γ, VASP relaxed 21 defect structures with PBEsol, and then, with r²SCAN, the best at each charge that the defect held. A relaxation stops, often at its first step in the second functional, once it is predicted to gain under 4 meV more in the first or 8 meV in the second, and that gain is counted. One that runs out of steps may have up to 50 meV left. The size correction (after Kumagai and Oba) uses a static permittivity of 27 to 45 by axis. Of three sites it is on the one that is lowest at a charge of −1, by 0.00 and 0.07 eV in PBEsol. Its other charges were started only there, and on another site its levels may differ.", "VASP then ran HSE06 on five of the defect's structures and on the perfect cell, with the atoms held. Those are the states that were stable in r²SCAN or might become so, and the hybrid hasn't tested any other charge. The valence-band top is the perfect cell's highest level, moved by r²SCAN's step from its k-point to the true top, and the gap of 5.9 eV is HSE06's by our DFT code. These values leave out spin–orbit coupling, which narrows the ground state's gap by 0.03 eV.", "As the Fermi level rises through the gap, the defect's charge goes from +3 to +2, then 0, then −1. (+3/+2) lies 1.30 eV above the valence-band top and 4.55 eV below the conduction-band bottom. (+2/0) lies 2.00 eV above the valence-band top and 3.85 eV below the conduction-band bottom. It takes more than one electron at once (negative U), and there the charge +1 lies 0.26 eV higher. (0/−1) lies 2.25 eV above the valence-band top and 3.61 eV below the conduction-band bottom.", "Counting from the valence-band top, the study from r²SCAN's energies, in the same gap, has (+3/+2) at 1.38 eV; (+2/0) at 1.85 eV; (0/−1) at 2.26 eV.", "At a charge of −1, it has 1 Zr at 2.02 Å, 1 Hf at 2.03 Å and 1 Ca at 2.36 Å, where O had 1 Hf at 2.09 Å, 1 Zr at 2.10 Å and 1 Ca at 2.36 Å. At a charge of 0, with one unpaired electron and 77% of the atoms' spin on one N, it has 1 Hf at 2.14 Å, 1 Zr at 2.17 Å and 2 Ca at 2.45 to 2.60 Å, where O had 1 Hf at 2.09 Å, 1 Zr at 2.10 Å and 2 Ca at 2.36 to 2.65 Å. At a charge of +2, with one unpaired electron and 65% of the atoms' spin on one N, it has 1 O at 1.40 Å and 1 Hf at 2.18 Å, where O had 1 Hf at 2.09 Å, 1 Zr at 2.10 Å and 1 Ca at 2.36 Å (of which 1 Ca is now 2.99 Å away and 1 Zr is now 2.30 Å away), and lies 0.6 Å off the site, and one O atom has moved 1.0 Å towards the defect's site. At a charge of +3, with two unpaired electrons and 84% of the atoms' spin on one N and one O, it has 1 O at 1.29 Å, where O had 1 Hf at 2.09 Å, 1 Zr at 2.10 Å and 1 Ca at 2.36 Å (of which 1 Ca is now 3.40 Å away, 1 Hf is now 2.31 Å away and 1 Zr is now 2.40 Å away), and lies 1.0 Å off the site, and one O atom has moved 0.8 Å towards the defect's site.", "At a charge of +3, HSE06 leaves a force of 1.3 eV/Å, net of any in the perfect cell, on an atom, so that state might gain up to some tenths of an eV by relaxing.", "No charge more positive than +3 was calculated, though it may reach one, so a level may be missing. Each charge's spin was chosen at a k-point that splits degenerate levels, and in PBEsol unless another came close there, so a higher one may be the true one. Only the nearest neighbours are listed, so longer bonds may be left out.", "HSE06 often makes so wide a gap too narrow, by a few tenths of an eV or, in the widest, by over 2 eV, so levels may lie further from one edge or both than is given, and one just inside the true gap may be missed."], "on_the_method": {"known_error": "Only two deep acceptors' levels were checked, which were 0.06 and 0.13 eV deeper than measured."}}, "run_times": {"this_property": ["Our DFT code, r²SCAN single point (20 atoms, 36 k-points): 16 s on 4 vCPUs (Intel Xeon).", "Our DFT code, HSE06 single point with band energies (20 atoms, 24 k-points, bands at 3 k-points): 71 s on 16 vCPUs (AMD EPYC).", "Our DFT code, r²SCAN single point with band energies (20 atoms, 72 k-points, bands at 4 k-points): 28 s on 4 vCPUs (Intel Xeon).", "Our DFT code, r²SCAN DFPT Γ-point phonons, permittivity and Born charges with their ground state (20 atoms, 36 k-points, further k-points of its own for the field's response): 61 s on 16 vCPUs (AMD EPYC).", "pydefect, finite-size charge corrections, 27 runs: 1 to 3 s each on 4 vCPUs, summing to 60 s.", "Its runs, timed or not, include those on the perfect crystal, and the semilocal search for the defect's structures."]}}